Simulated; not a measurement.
{"series": "Exchange of acac in Pt(acac)2 with a co-reactant, in the gas", "what_changes": "the co-reactant", "about": "These values are gathered from the members' own records, and the series may have further members that aren't given here. A pair of members is compared in the methods that have both. The methods disagree on it if two put it in opposite orders, each by more than any stated margin, and it's otherwise too close to tell if one is within that margin. Signs are counted likewise. A percentage is null where the mean size is within the margin. Agreement between methods doesn't show that they're right.", "quantities": [{"quantity": "the reaction's enthalpy at 298 K, in kJ/mol", "methods_and_checks": ["Single points, in Gaussian bases, on PBE0-D3(BJ) structures, with shared vibrational and spin–orbit terms. CCSD(T) is in a triple-zeta basis, with MP2's correction to quadruple zeta. A member may never have been made. The check that follows covers only the members that are marked as within it. On 30 measured exchange enthalpies (nearly all the mean, per ligand, of replacing all of a centre's halides, methyls or hydrides with HF or water), ωB97M-V is off by a mean of 5 kJ/mol (11%), and passes the marks that were set beforehand."], "members": [{"member": "H2, which leaves H on the centre and gives H–acac", "ωB97M-V": 164.1, "PBE0-D3(BJ)": 160.4, "r²SCAN-D4": 176.4, "ωB97M(2)": 182.5, "CCSD(T)": 175.2}, {"member": "HF, which leaves F on the centre and gives H–acac", "ωB97M-V": 190.7, "PBE0-D3(BJ)": 191.9, "r²SCAN-D4": 192.8, "ωB97M(2)": 209.0, "CCSD(T)": 212.4}, {"member": "NH3, which leaves NH2 on the centre and gives H–acac", "ωB97M-V": 163.8, "PBE0-D3(BJ)": 153.8, "r²SCAN-D4": 155.4, "ωB97M(2)": 169.7, "CCSD(T)": 163.3}, {"member": "H2O, which leaves OH on the centre and gives H–acac", "ωB97M-V": 203.1, "PBE0-D3(BJ)": 199.6, "r²SCAN-D4": 199.3, "ωB97M(2)": 213.9, "CCSD(T)": 213.7}], "agreement": {"margin": 4.0, "all methods": {"on_each_member's_sign": {"agree": 4, "disagree": 0}, "on_each_pair's_order": {"agree": 4, "disagree": 0, "too_close_to_tell": 2}}, "PBE0-D3(BJ) against ωB97M-V": {"on_each_member's_sign": {"agree": 4, "disagree": 0}, "on_each_pair's_order": {"agree": 5, "disagree": 0, "too_close_to_tell": 1}, "mean_difference": -4.0, "mean_absolute_difference_as_percent_of_the_mean_size": 2.5, "mean_absolute_difference_in_changes_between_members_as_percent_of_their_mean_size": 23.4}, "r²SCAN-D4 against ωB97M-V": {"on_each_member's_sign": {"agree": 4, "disagree": 0}, "on_each_pair's_order": {"agree": 5, "disagree": 0, "too_close_to_tell": 1}, "mean_difference": 0.55, "mean_absolute_difference_as_percent_of_the_mean_size": 3.7, "mean_absolute_difference_in_changes_between_members_as_percent_of_their_mean_size": 47.1}, "ωB97M(2) against ωB97M-V": {"on_each_member's_sign": {"agree": 4, "disagree": 0}, "on_each_pair's_order": {"agree": 5, "disagree": 0, "too_close_to_tell": 1}, "mean_difference": 13.4, "mean_absolute_difference_as_percent_of_the_mean_size": 7.4, "mean_absolute_difference_in_changes_between_members_as_percent_of_their_mean_size": 31.1}, "CCSD(T) against ωB97M-V": {"on_each_member's_sign": {"agree": 4, "disagree": 0}, "on_each_pair's_order": {"agree": 4, "disagree": 0, "too_close_to_tell": 2}, "mean_difference": 10.7, "mean_absolute_difference_as_percent_of_the_mean_size": 6.1, "mean_absolute_difference_in_changes_between_members_as_percent_of_their_mean_size": 46.4}}}, {"quantity": "the saddle point's enthalpy over the separate reactants at 298 K, in kJ/mol", "methods_and_checks": ["Single points, in Gaussian bases, on PBE0-D3(BJ) structures, with shared vibrational and spin–orbit terms. CCSD(T) is in a triple-zeta basis, with MP2's correction to quadruple zeta. A member may never have been made. The check that follows covers only the members that are marked as within it. A check on 9 measured activation energies (of β-hydride elimination from alkyls of B, Al and Ga, and of the decay of SiH4, Si2H6 and GeH4) missed its marks, as only 5 gave a saddle in PBE0. With ωB97M-V added for such saddles, 9 of the same cases give one, and ωB97M-V is off by a mean of 10 kJ/mol (6.3%), and most on Si2H6, whose saddle lies under its products. Its changes between like molecules are 83% off, and too few are clear for a verdict. Any complex of the two reactants isn't calculated here. Where a Lewis acid meets a base such as NH3 or H2O, the barrier from their complex can be higher by 100 kJ/mol or more."], "members": [{"member": "H2, which leaves H on the centre and gives H–acac", "note": "In enthalpy the saddle lies below the separate products, so parting those takes more than this barrier. Oxidative addition followed by reductive elimination, a common path on a centre with d electrons to spare, wasn't searched.", "ωB97M-V": 134.3, "PBE0-D3(BJ)": 133.6, "r²SCAN-D4": 136.5, "ωB97M(2)": 140.4, "CCSD(T)": 146.3}, {"member": "HF, which leaves F on the centre and gives H–acac", "note": "In enthalpy the saddle lies below the separate products, so parting those takes more than this barrier. ", "ωB97M-V": 99.4, "PBE0-D3(BJ)": 102.9, "r²SCAN-D4": 95.8, "ωB97M(2)": 109.0, "CCSD(T)": 115.9}], "agreement": {"margin": 4.0, "all methods": {"on_each_member's_sign": {"agree": 2, "disagree": 0}, "on_each_pair's_order": {"agree": 1, "disagree": 0}}, "PBE0-D3(BJ) against ωB97M-V": {"on_each_member's_sign": {"agree": 2, "disagree": 0}, "on_each_pair's_order": {"agree": 1, "disagree": 0}, "mean_difference": 1.4, "mean_absolute_difference_as_percent_of_the_mean_size": 1.8, "mean_absolute_difference_in_changes_between_members_as_percent_of_their_mean_size": 12.0}, "r²SCAN-D4 against ωB97M-V": {"on_each_member's_sign": {"agree": 2, "disagree": 0}, "on_each_pair's_order": {"agree": 1, "disagree": 0}, "mean_difference": -0.7, "mean_absolute_difference_as_percent_of_the_mean_size": 2.5, "mean_absolute_difference_in_changes_between_members_as_percent_of_their_mean_size": 16.6}, "ωB97M(2) against ωB97M-V": {"on_each_member's_sign": {"agree": 2, "disagree": 0}, "on_each_pair's_order": {"agree": 1, "disagree": 0}, "mean_difference": 7.85, "mean_absolute_difference_as_percent_of_the_mean_size": 6.7, "mean_absolute_difference_in_changes_between_members_as_percent_of_their_mean_size": 10.0}, "CCSD(T) against ωB97M-V": {"on_each_member's_sign": {"agree": 2, "disagree": 0}, "on_each_pair's_order": {"agree": 1, "disagree": 0}, "mean_difference": 14.2, "mean_absolute_difference_as_percent_of_the_mean_size": 12.2, "mean_absolute_difference_in_changes_between_members_as_percent_of_their_mean_size": 12.9}}}]}